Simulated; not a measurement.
{"material": "amorphous Sc₀.₉Ta₀.₁O₁.₃₇N₀.₁₅ on monolayer WSe₂", "family": "amorphous insulators on monolayer channels", "design": {"channel": "WSe2", "host": "Sc", "guest": "Ta", "share": 0.1, "nitrogen": 0.1}, "what": "one cell of amorphous Sc₀.₉Ta₀.₁O₁.₃₇N₀.₁₅", "formula": "Sc38Ta4N6O58", "method": "Quenched from the melt with the learned potential PET-MAD, which also gave the vibrations, and relaxed with its cell in r²SCAN (our DFT code). The gap with vibrations is from one snapshot, so its difference from the gap at rest is noisy. A gap is at Γ. It passes over one filled level for every 20 anions, and up to as many empty ones that are spread over fewer than ten atoms. Our DFT code is version 0.2.0, and VASP is version 6.6.1, in our patched build r10. PET-MAD gives forces in two ways, as the gradient of its energy and by a quicker direct prediction, which needn't agree with it. This cell was quenched with the gradient, and the glasses in the method's own check against measurements with the direct forces. The optical permittivity is from r²SCAN in VASP.", "check_against_measurements": {"summary": "This method failed its check, against 20 barriers for holes by photoemission on MoS₂ and WS₂ of one or more layers. A change of insulator was 1.31 eV off (root mean square), where 0.5 was allowed and predicting no change gives 1.28. The values were 1.0 eV off, and the worst, one each of TiO₂ and ZnO, 2.5 eV. Three changes of channel on silica were 0.95 eV off, against 0.57. Six conduction edges by internal photoemission were from 0.4 eV too low to 1.4 eV too high. These figures are from before hydrogen was tethered to the anions in the melt. The channel's gap, which the barrier for electrons subtracts, is unchecked, as are the density, the permittivity and the bonds.", "properties": {}}, "caveats": ["By our own rule, a cell is partly crystallised if its cations' strongest Bragg peak is over half a perfect crystal's. Glassy ones have 0.15 to 0.4 of it, and some lie between.", "The hybrid's gaps of these glasses can miss those of real films by about 2 eV either way. Silica's is 9.9 eV against a measured 8.9 (Afanas'ev and Stesmans, 2000)."], "quench_ps": 13.8, "partly_crystallised": false, "density_g_cm3": 4.099, "optical_permittivity_zz": 4.254, "gap_ev": {"r2scan": 3.692, "hse06": 4.663, "dielectric_dependent_pbe0": 5.288, "dielectric_dependent_pbe0_with_vibrations": 4.946}, "cations": {"Sc": {"anions_around": 5.842, "median_bond_angstrom": 2.104}, "Ta": {"anions_around": 5.0, "median_bond_angstrom": 1.955}}, "largest_force_left_ev_angstrom": 0.062, "structure_from_learned_potential": {"lattice_angstrom": [[11.128, 0.0, 0.0], [0.0, 11.128, 0.0], [0.0, 0.0, 11.128]], "sites_fractional": [["O", 0.9972, 0.3369, 0.664], ["Sc", 0.1078, 0.1666, 0.5952], ["O", 0.2977, 0.4313, 0.7622], ["O", 0.4884, 0.2551, 0.6712], ["Sc", 0.8499, 0.5461, 0.3581], ["Sc", 0.9565, 0.4695, 0.0477], ["Sc", 0.6528, 0.5082, 0.1481], ["Sc", 0.9209, 0.3211, 0.8303], ["Sc", 0.8026, 0.6906, 0.6148], ["Sc", 0.3321, 0.0117, 0.0785], ["O", 0.2694, 0.4182, 0.3108], ["O", 0.2745, 0.5276, 0.5295], ["O", 0.0093, 0.8632, 0.0932], ["O", 0.9946, 0.4701, 0.4526], ["O", 0.7185, 0.9627, 0.3717], ["O", 0.8084, 0.9595, 0.8871], ["O", 0.5204, 0.0072, 0.5657], ["Sc", 0.0045, 0.8551, 0.495], ["O", 0.1953, 0.3101, 0.5226], ["O", 0.7093, 0.1915, 0.479], ["O", 0.0717, 0.399, 0.1832], ["N", 0.8879, 0.124, 0.2149], ["O", 0.3113, 0.9989, 0.8981], ["Sc", 0.5917, 0.3439, 0.3791], ["O", 0.5138, 0.0403, 0.085], ["O", 0.5733, 0.4716, 0.8013], ["O", 0.7396, 0.4406, 0.4585], ["O", 0.7879, 0.4333, 0.9251], ["O", 0.1429, 0.0992, 0.0423], ["N", 0.7332, 0.8643, 0.0974], ["O", 0.0282, 0.9227, 0.8431], ["O", 0.9683, 0.2267, 0.4483], ["Sc", 0.4142, 0.4452, 0.9107], ["Sc", 0.5114, 0.2253, 0.1033], ["Sc", 0.3567, 0.3659, 0.6058], ["Ta", 0.0877, 0.7799, 0.7413], ["O", 0.3589, 0.6156, 0.9151], ["O", 0.4983, 0.4517, 0.5181], ["O", 0.7416, 0.9922, 0.6626], ["Sc", 0.2197, 0.5092, 0.1624], ["O", 0.9792, 0.9416, 0.3458], ["Sc", 0.0548, 0.0182, 0.2021], ["Ta", 0.8966, 0.9856, 0.7259], ["O", 0.5303, 0.4846, 0.2797], ["O", 0.1811, 0.7641, 0.8993], ["O", 0.5696, 0.0643, 0.8024], ["O", 0.79, 0.5286, 0.6826], ["Sc", 0.7299, 0.8059, 0.2812], ["Sc", 0.182, 0.5545, 0.881], ["O", 0.7682, 0.6341, 0.2301], ["Sc", 0.8606, 0.0796, 0.3937], ["Sc", 0.6363, 0.4394, 0.6382], ["Sc", 0.5592, 0.7786, 0.0696], ["O", 0.7403, 0.2884, 0.7131], ["O", 0.3438, 0.1827, 0.1616], ["Sc", 0.3748, 0.8156, 0.2773], ["Sc", 0.0968, 0.3382, 0.3584], ["O", 0.5496, 0.8535, 0.9032], ["Sc", 0.5693, 0.0579, 0.3982], ["O", 0.7009, 0.1839, 0.0025], ["N", 0.9278, 0.8126, 0.6699], ["Sc", 0.5727, 0.8828, 0.7177], ["Sc", 0.1774, 0.7698, 0.0892], ["O", 0.6482, 0.2491, 0.2279], ["N", 0.3996, 0.8206, 0.6955], ["O", 0.0992, 0.6055, 0.0612], ["Sc", 0.109, 0.4669, 0.6016], ["Sc", 0.8617, 0.3285, 0.5439], ["O", 0.9353, 0.2776, 0.0171], ["O", 0.5521, 0.7787, 0.2532], ["Sc", 0.3078, 0.1424, 0.3535], ["O", 0.038, 0.4411, 0.8912], ["O", 0.5619, 0.3941, 0.038], ["Sc", 0.6431, 0.3201, 0.8872], ["Sc", 0.1833, 0.2584, 0.1102], ["Sc", 0.7135, 0.5945, 0.8584], ["Sc", 0.3667, 0.8007, 0.8772], ["Sc", 0.2974, 0.688, 0.6099], ["Sc", 0.1354, 0.0659, 0.8683], ["O", 0.1415, 0.1786, 0.2756], ["O", 0.9704, 0.1355, 0.7837], ["O", 0.2171, 0.9195, 0.2034], ["Ta", 0.8091, 0.2428, 0.133], ["Sc", 0.6337, 0.1444, 0.6448], ["O", 0.2847, 0.6603, 0.2321], ["O", 0.3644, 0.7477, 0.4482], ["Sc", 0.3997, 0.1405, 0.7968], ["O", 0.667, 0.7283, 0.7169], ["N", 0.124, 0.6149, 0.7123], ["O", 0.2697, 0.4056, 0.0252], ["O", 0.4064, 0.9829, 0.3529], ["Sc", 0.3488, 0.9276, 0.5373], ["O", 0.4655, 0.2159, 0.3981], ["O", 0.372, 0.8237, 0.0724], ["O", 0.855, 0.716, 0.4402], ["O", 0.4543, 0.2492, 0.9206], ["Sc", 0.3805, 0.5458, 0.3782], ["O", 0.8238, 0.413, 0.1905], ["O", 0.6217, 0.6248, 0.0143], ["Sc", 0.6412, 0.0091, 0.9629], ["Ta", 0.8678, 0.8412, 0.9994], ["O", 0.9698, 0.0251, 0.5691], ["O", 0.8618, 0.6885, 0.9323], ["O", 0.2209, 0.1594, 0.7415], ["O", 0.2369, 0.0684, 0.5046], ["N", 0.1667, 0.8335, 0.599]]}, "structure_after_r2scan": {"lattice_angstrom": [[10.869, -0.311, -0.047], [-0.311, 11.314, 0.041], [-0.047, 0.041, 11.355]], "sites_fractional": [["O", 0.9993, 0.3438, 0.6584], ["Sc", 0.1039, 0.1758, 0.5878], ["O", 0.3109, 0.4443, 0.799], ["O", 0.5154, 0.261, 0.6992], ["Sc", 0.8494, 0.5514, 0.3662], ["Sc", 0.9571, 0.4758, 0.0301], ["Sc", 0.654, 0.5008, 0.1564], ["Sc", 0.9208, 0.3227, 0.8222], ["Sc", 0.7898, 0.6949, 0.6199], ["Sc", 0.3255, 0.024, 0.0707], ["O", 0.2596, 0.4455, 0.324], ["O", 0.3029, 0.5161, 0.5665], ["O", 0.006, 0.8704, 0.0893], ["O", 0.9946, 0.4643, 0.4444], ["O", 0.7048, 0.9508, 0.3687], ["O", 0.8366, 0.9399, 0.8832], ["O", 0.5074, 0.0257, 0.5955], ["Sc", 0.9961, 0.8524, 0.4782], ["O", 0.196, 0.3211, 0.5292], ["O", 0.7083, 0.1797, 0.483], ["O", 0.0762, 0.3997, 0.1807], ["N", 0.8896, 0.1341, 0.2142], ["O", 0.3087, 0.0091, 0.8888], ["Sc", 0.5955, 0.3231, 0.3829], ["O", 0.5123, 0.0397, 0.093], ["O", 0.5721, 0.4631, 0.8068], ["O", 0.7417, 0.4336, 0.4623], ["O", 0.7914, 0.4255, 0.9131], ["O", 0.1435, 0.11, 0.032], ["N", 0.7195, 0.8561, 0.0871], ["O", 0.09, 0.9541, 0.7686], ["O", 0.972, 0.2208, 0.45], ["Sc", 0.4323, 0.4762, 0.9394], ["Sc", 0.5192, 0.2214, 0.1156], ["Sc", 0.3487, 0.358, 0.6501], ["Ta", 0.1039, 0.7826, 0.7133], ["O", 0.3682, 0.6446, 0.9436], ["O", 0.4986, 0.4074, 0.5242], ["O", 0.7429, 0.9815, 0.6652], ["Sc", 0.2144, 0.5248, 0.1714], ["O", 0.975, 0.9474, 0.3352], ["Sc", 0.0507, 0.0308, 0.1944], ["Ta", 0.9091, 0.9786, 0.7175], ["O", 0.5357, 0.464, 0.2899], ["O", 0.1621, 0.7654, 0.884], ["O", 0.5928, 0.0669, 0.8175], ["O", 0.779, 0.5383, 0.6872], ["Sc", 0.6945, 0.8051, 0.262], ["Sc", 0.1881, 0.5626, 0.8707], ["O", 0.7497, 0.6388, 0.2493], ["Sc", 0.8584, 0.0749, 0.3868], ["Sc", 0.6359, 0.4191, 0.646], ["Sc", 0.5123, 0.7471, 0.0457], ["O", 0.7572, 0.2898, 0.7054], ["O", 0.344, 0.1868, 0.1591], ["Sc", 0.3551, 0.807, 0.2884], ["Sc", 0.1023, 0.3391, 0.3545], ["O", 0.5344, 0.8595, 0.9064], ["Sc", 0.5633, 0.043, 0.4235], ["O", 0.7051, 0.1825, 0.0103], ["N", 0.9328, 0.8061, 0.6753], ["Sc", 0.5714, 0.8832, 0.7303], ["Sc", 0.1594, 0.7686, 0.0765], ["O", 0.6667, 0.2661, 0.2278], ["N", 0.3823, 0.827, 0.6961], ["O", 0.1019, 0.6002, 0.0442], ["Sc", 0.1118, 0.4731, 0.5897], ["Sc", 0.8653, 0.3242, 0.5364], ["O", 0.944, 0.2842, 0.01], ["O", 0.5188, 0.7658, 0.2233], ["Sc", 0.2993, 0.1067, 0.3309], ["O", 0.0433, 0.4467, 0.8768], ["O", 0.5707, 0.3839, 0.0406], ["Sc", 0.6296, 0.3071, 0.889], ["Sc", 0.1897, 0.27, 0.1088], ["Sc", 0.7131, 0.5816, 0.8582], ["Sc", 0.3434, 0.8262, 0.8735], ["Sc", 0.3075, 0.6912, 0.5872], ["Sc", 0.1446, 0.0962, 0.855], ["O", 0.1436, 0.1877, 0.2706], ["O", 0.973, 0.1383, 0.7735], ["O", 0.2296, 0.9662, 0.2217], ["Ta", 0.819, 0.2526, 0.1293], ["Sc", 0.6514, 0.1391, 0.6577], ["O", 0.2198, 0.6969, 0.2268], ["O", 0.3883, 0.694, 0.4277], ["Sc", 0.4188, 0.1346, 0.8009], ["O", 0.6609, 0.7333, 0.7315], ["N", 0.1388, 0.6197, 0.6984], ["O", 0.2911, 0.4213, 0.0522], ["O", 0.3979, 0.951, 0.3949], ["Sc", 0.3246, 0.9541, 0.5595], ["O", 0.4732, 0.1821, 0.3659], ["O", 0.3376, 0.8406, 0.0629], ["O", 0.867, 0.7072, 0.4548], ["O", 0.4552, 0.2314, 0.9349], ["Sc", 0.4033, 0.5161, 0.4089], ["O", 0.8324, 0.4305, 0.173], ["O", 0.6026, 0.6038, 0.0119], ["Sc", 0.6428, 0.0037, 0.9821], ["Ta", 0.8602, 0.8265, 0.0025], ["O", 0.9594, 0.0174, 0.5578], ["O", 0.8574, 0.6691, 0.9546], ["O", 0.247, 0.188, 0.7304], ["O", 0.2245, 0.0829, 0.498], ["N", 0.1679, 0.822, 0.5545]]}, "run_times": ["r²SCAN and HSE06 on the channel in our DFT code, 2 runs (3 to 12 atoms): 24 to 45 s each on 16 vCPUs (AMD EPYC, Intel Xeon).", "melt and quench of the film with PET-MAD, 16 runs (138 atoms): 1,621 to 3,573 s each on 4 vCPUs (AMD EPYC).", "relaxation of the sheet on the film with PET-MAD and D3, 16 runs (174 atoms): 411 to 830 s each on 4 vCPUs (AMD EPYC).", "r²SCAN+rVV10 relaxation of the stack in our DFT code, 16 runs (174 atoms): 95 to 420 s each on 16 vCPUs (AMD EPYC, Intel Xeon).", "melt, quench and vibrations of the glass with PET-MAD, on its energy's gradient, 6 runs (106 atoms): 3,621 to 3,805 s each on 4 vCPUs (AMD EPYC).", "r²SCAN relaxation of the glass in our DFT code, 6 runs (106 atoms): 152 to 903 s each on 16 vCPUs (AMD EPYC, Intel Xeon).", "levels of the glass in our DFT code, once with HSE06 and twice with dielectric-dependent PBE0, 6 runs (106 atoms): 280 to 462 s each on 16 vCPUs (AMD EPYC, Intel Xeon)."]}